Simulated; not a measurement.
{"formula": "AlSiP", "space_group": "P3m1", "property": "Seebeck coefficient against doping and temperature", "of": {"carriers": "holes"}, "method": {"name": "Boltzmann equation at a constant relaxation time, on HSE06's bands with spin–orbit coupling, as our own script fitted them to its levels and r²SCAN's", "program": "The DFT code and BoltzTraP2 26.3.1", "known_error": "In our only tests with gaps over 1 eV in r²SCAN, on three oxides and TiCoSb, whose gaps reach 2.2 eV, it fell short of all 14 measured coefficients, typically by a third. Our checks add no k-points between the lines that a note describes, so a value can occasionally be off by several times what they show, above all where many bands cross near an edge, as in a supercell."}, "notes": ["Each mass is that of one parabolic band with as many holes and the same conductivity or Seebeck coefficient.", "The values without an axis are for grains of all orientations side by side.", "While one sign of carrier conducts, the coefficient depends on how the relaxation time changes with energy, and not on its length. The second set of values has scattering in proportion to the density of states, which in doped crystals missed measurements by more, nearly always falling short, and sometimes had the wrong sign.", "The highest power factor is sought among the dopings of 10¹⁷ to 10²¹ per cm³ that give the coefficient the carriers' own sign, and leave the Fermi level within 0.5 eV of the gap.", "Doping only moves the Fermi level in the static crystal's bands, which is crude at 10²¹ per cm³. Phonon drag and polarons are left out, and whether the crystal can be so doped or so heated isn't calculated.", "The remaining notes are on the crystal's structure and ground state.", "The gap in r²SCAN is typically 20 to 30% too narrow, by our tests."], "values": {"net_doping_per_cm3": [1e+18, 1e+19, 1e+20, 1e+21], "seebeck_coefficient_microvolt_per_K": {"300 K": [514, 321, 149, 44], "600 K": [618, 421, 231, 82], "900 K": [675, 477, 283, 115]}, "seebeck_coefficient_with_scattering_by_density_of_states_microvolt_per_K": {"300 K": [418, 231, 97, 29], "600 K": [547, 352, 175, 55], "900 K": [614, 417, 228, 79]}, "seebeck_coefficient_by_axis_microvolt_per_K": {"a": {"300 K": [515, 321, 148, 37], "600 K": [612, 415, 224, 72], "900 K": [664, 466, 272, 103]}, "c": {"300 K": [504, 312, 163, 78], "600 K": [704, 508, 327, 130], "900 K": [772, 574, 377, 165]}}, "conductivity_over_relaxation_time_1e18_per_ohm_m_s": {"300 K": [0.051, 0.51, 4.8, 40], "600 K": [0.046, 0.46, 4.4, 40], "900 K": [0.043, 0.43, 4.2, 39]}, "conductivity_over_relaxation_time_by_axis_1e18_per_ohm_m_s": {"a": {"300 K": [0.073, 0.73, 6.8, 51], "600 K": [0.064, 0.64, 6.2, 50], "900 K": [0.058, 0.58, 5.7, 48]}, "c": {"300 K": [0.0074, 0.072, 0.61, 20], "600 K": [0.0088, 0.089, 0.94, 21], "900 K": [0.013, 0.13, 1.4, 22]}}, "undoped_seebeck_coefficient_microvolt_per_K": {"900 K": -262}, "undoped_seebeck_coefficient_with_scattering_by_density_of_states_microvolt_per_K": {"900 K": -410}, "undoped_seebeck_coefficient_by_axis_microvolt_per_K": {"a": {"900 K": -100}, "c": {"900 K": -746}}, "undoped_conductivity_over_relaxation_time_1e18_per_ohm_m_s": {"900 K": 0.0005}, "undoped_conductivity_over_relaxation_time_by_axis_1e18_per_ohm_m_s": {"a": {"900 K": 0.00057}, "c": {"900 K": 0.00038}}, "undoped_carriers_of_each_sign_per_cm3": {"900 K": 4400000000000000.0}, "fermi_level_below_the_valence_band_top_eV": {"300 K": [-0.08, -0.02, 0.06, 0.26], "600 K": [-0.23, -0.11, 0.02, 0.26], "900 K": [-0.4, -0.22, -0.03, 0.24]}, "conductivity_mass_in_electron_masses": {"300 K": [0.55, 0.55, 0.59, 0.7], "600 K": [0.62, 0.62, 0.64, 0.7], "900 K": [0.66, 0.66, 0.67, 0.71]}, "seebeck_mass_in_electron_masses": {"300 K": [1.2, 1.2, 1.3, 1.5], "600 K": [1.3, 1.3, 1.3, 1.4], "900 K": [1.4, 1.4, 1.4, 1.4]}, "highest_power_factor_over_relaxation_time_1e10_W_per_m_K2_s": {"300 K": 11, "600 K": 29, "900 K": 53}, "doping_at_that_power_factor_per_cm3": {"300 K": 1e+20, "600 K": 4e+20, "900 K": 7e+20}, "seebeck_coefficient_at_that_power_factor_microvolt_per_K": {"300 K": 134, "600 K": 128, "900 K": 137}, "gap_of_these_bands_eV": 1.63}, "structure": {"cell": {"a": 3.865, "c": 9.527}, "sites": [["Al", "1a", 0, 0, 0], ["Al", "1b", "1/3", "2/3", 0.3331], ["Si", "1a", 0, 0, 0.7401], ["Si", "1c", "2/3", "1/3", 0.6586], ["P", "1b", "1/3", "2/3", 0.0863], ["P", "1c", "2/3", "1/3", 0.4181]], "relaxed_in": "r²SCAN", "starting_structure": "a calculated one from the Alexandria database"}, "ground_state": {"method": "r²SCAN", "program": "dft", "energy_above_hull_meV_per_atom": 58, "magnetic_order": "none"}, "notes_on_the_results": {"notes": ["The bands are r²SCAN's, corrected by a fit to HSE06's own levels at 61 k-points. Near the edges the fit misses a point that is left out of it by about 2 meV, on average.", "The bands have a gap of 1.63 eV, against a gap of 1.27 eV in r²SCAN with spin–orbit coupling.", "Within 0.3 eV of their top, the valence bands have maxima at Γ (one valley), at Γ (one valley, 0.03 eV lower) and at Γ (one valley, 0.17 eV lower).", "The sums count the calculated bands' states within 1.2 eV of the band edges, with BoltzTraP2's limit on the Fermi function's argument (fd._FD_XMAX) set to 60. For the second set, our script finds the mean squared velocity at each energy in bins of 0.005 meV, on up to eight randomly shifted k-meshes.", "BoltzTraP2 interpolated the bands from 792 k-points that symmetry leaves distinct, and misses further points near the edges by about 1 meV. The crystal's lattice planes lie up to 9.5 Å apart, so each k-point near a band edge was put on a line of 16 across the zone, at right angles to those planes. As a check, the sums were repeated with lines of half as many, and with a Fourier series that is smoother from one line to the next, each time with other random shifts. That changes the given tables of Seebeck coefficients and conductivities by 3% or less, with a coefficient's size taken as at least 86 μV/K and at most 500.", "The undoped values hang on the gap, and the coefficient above all on the assumption that electrons and holes have the same relaxation time. At 900 K they hold only for a perfect crystal, since a real one's defects can outnumber so few carriers. At 300 and 600 K so few carriers cross the gap that they aren't given."]}, "run_times": {"this_property": ["r²SCAN+SOC single point with band energies, 3 runs (6 atoms, 72 k-points): from 7 s (bands at 164 k-points) to 12 s (bands at 179 k-points) on 16 vCPUs (AMD EPYC), summing to 28 s.", "r²SCAN+SOC single point with band energies (6 atoms, 72 k-points, bands at 13 k-points): 10 s on 4 vCPUs (AMD EPYC).", "Gaussian-process model of a hybrid's correction to the bands, 3 runs: 1 s each on 4 vCPUs (AMD EPYC), summing to 3 s.", "HSE06+SOC single point with band energies, 2 runs (6 atoms, 81 k-points, light settings): 66 s (bands at 20 k-points) and 73 s (bands at 28 k-points) on 16 vCPUs (AMD EPYC).", "r²SCAN+SOC single point with band energies, 2 runs (6 atoms, 72 k-points, bands at 225 k-points): 12 to 44 s each on 16 vCPUs (Intel Xeon).", "BoltzTraP2, band interpolation and Boltzmann transport, 3 runs (6 atoms, 16 bands): from 24 s (792 irreducible k-points) to 28 s (616 irreducible k-points) on 4 vCPUs (AMD EPYC), summing to 77 s.", "BoltzTraP2, band interpolation and search for valleys (6 atoms, 16 bands, 348 irreducible k-points): 5 s on 4 vCPUs (AMD EPYC).", "Together these used 66 vCPU-minutes."]}}